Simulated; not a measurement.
{"formula": "TiOCl", "space_group": "Pmmn", "property": "relaxed structure and ground state", "method": {"name": "vdW-DF3-opt2", "program": "VASP 6.6.1", "in_general": "The crystal is relaxed with density functional theory in VASP, a plane-wave PAW code, using vdW-DF3-opt2, a nonlocal van der Waals functional, with spin. DFT starts from a learned potential's guess (PET-MAD or PET-OMat) where that lies near the starting structure, and from the starting structure too where the guess goes far. A few collinear magnetic orders are tried wherever a moment survives, and the relaxation keeps the starting symmetry unless such an order lowers it. All this is at 0 K, for perfectly ordered crystals, without zero-point energy, spin–orbit coupling or a Hubbard U. VASP gives the energies, forces and stresses, and our own optimiser moves the atoms and the cell, with the stress corrected for the finite cutoff."}, "structure": {"origin_choice": 2, "cell": {"a": 3.229, "b": 3.992, "c": 7.442}, "sites": [["Ti", "2a", 0.25, 0.25, 0.0927], ["O", "2b", 0.25, 0.75, 0.0807], ["Cl", "2b", 0.25, 0.75, 0.6672]], "relaxed_in": "vdW-DF3-opt2", "starting_structure": "a measured one from the Crystallography Open Database", "before_relaxation": {"space_group": "Pmmn", "origin_choice": 2, "cell": {"a": 3.361, "b": 3.786, "c": 8.045}, "sites": [["Ti", "2a", 0.25, 0.25, 0.1193], ["O", "2b", 0.25, 0.75, 0.0554], ["Cl", "2b", 0.25, 0.75, 0.668]]}}, "values": {"volume_Å3_per_atom": 15.99, "density_g_per_cm3": 3.44, "formation_energy_eV_per_atom": -2.54, "band_gap_eV": 0.0, "magnetic_order": "none"}, "measured": ["Measured at an unlisted temperature: a = 3.361 Å, b = 3.786 Å and c = 8.045 Å (Zhurnal Neorganicheskoi Khimii 35, 1945, 1990; COD 1534961). The relaxed volume is 6.3% smaller. In the measured cell, the relaxed fractional coordinates put every atom within 0.22 Å of its measured place."], "notes_on_the_results": {"notes": ["Relaxed TiOCl: space group Pmmn, 6 atoms in the primitive cell, 15.99 Å³ per atom, 3.44 g/cm³", "Neighbours: Ti has 4 O (2 at 2.00 and 2 at 2.07 Å) and 2 Cl at 2.41 Å [TiO₄Cl₂ octahedron, angles 84 to 103°]. O has 4 Ti (2 at 2.00 and 2 at 2.07 Å). Cl has 2 Ti at 2.41 Å (84° apart). The shortest Ti–Ti distance is 2.91 Å.", "The strongest bonds, judged by their lengths, form layers, and the shortest contact between those is Cl–Cl at 3.58 Å.", "DFT ends in this structure both from the starting structure and from a learned potential's guess.", "Formation energy: −2.540 eV per atom, from ω-Ti (space group P6/mmm; vdW-DF3-opt2 puts this form 12 meV per atom lower than hcp Ti), O₂ molecules and Cl₂ molecules.", "Magnetism: no moments. No lower state came from starting with parallel or opposed spins.", "Band gap (vdW-DF3-opt2): none, so it is a metal. The density of states at the Fermi level, averaged over about 0.1 eV, is 0.55 per eV per atom."]}, "run_times": {"this_calculation": ["VASP, vdW-DF3-opt2 single point, 10 runs (light settings): from 29 s (6 atoms, 144 k-points) to 3.0 min (12 atoms, 64 k-points, spin-polarised) on 16 vCPUs, summing to 13 min.", "The learned potential PET-OMat, finite-difference Hessian to precondition DFT's relaxation, 5 runs (6 atoms): 9 to 16 s each on 4 vCPUs (Intel Xeon), summing to 63 s.", "VASP, vdW-DF3-opt2 relaxation, 5 runs (6 atoms): from 90 s (80 k-points, 3 steps) to 6.7 min (80 k-points, spin-polarised, 10 steps) on 16 vCPUs, summing to 26 min.", "VASP, vdW-DF3-opt2 single point with band energies (6 atoms, 448 k-points, bands at 225 k-points): 1.7 min on 16 vCPUs (Intel Xeon).", "Together these used 11 vCPU-hours."]}}